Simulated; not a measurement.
{"formula": "ZrTiO4", "space_group": "I4_1/a", "property": "relaxed structure and formation energy", "method": {"name": "r²SCAN", "program": "dft", "known_error": "On oxides and halides in our tests, it missed measured formation enthalpies by 0.07 eV per atom and volumes by 1% on average. Its competing phases and elements may have used one too. Put on one zero, their energies agreed within 0.13 meV per atom in nine of ten, but about one magnetic run in fifty ended in another state."}, "notes": ["A learned potential took the relaxation's first steps, and DFT finished it. No distortion of lower symmetry was looked for, except any that an order of spins or orbitals brings, so the crystal may be unstable against one.", "The hull is built from a list of measured and predicted phases of these elements, in the same method. Most of those were relaxed by a learned potential and then loosely by DFT, which in a few left the potential's cell as it was.", "In our tests the cohesive energies of 22 transition metals missed by 0.4 eV per atom on average, and a compound carries its elements' errors in proportion.", "The formation energy is relative to ω-Zr (lower in r²SCAN than its usual form), ω-Ti (lower in r²SCAN than its usual form) and O₂ molecules.", "In a wide-gap oxide of Ti, V, Nb, Ta, Mo or W, the gap in r²SCAN is typically 0 to 15% below the measured edge of absorption, by our tests."], "caution": "Some of these results are doubtful; see the notes after them.", "values": {"formation_energy_eV_per_atom": -3.521, "energy_above_hull_meV_per_atom": 13, "cohesive_energy_eV_per_atom": 7.14, "band_gap_eV": 3.65, "gap_is_direct": false, "least_direct_gap_eV": 3.78, "density_g_per_cm3": 5.23, "volume_Å3_per_atom": 10.75, "magnetic_order": "none", "dimensions_of_bonding": 3, "is_polar": false, "nearest_neighbours_Å": {"Ti–O": 1.85, "Zr–O": 2.14}, "neighbours": {"Zr": "8 O (4 at 2.14 and 4 at 2.27 Å) [ZrO₈ triangular dodecahedron]", "Ti": "4 O at 1.85 Å [TiO₄ tetrahedron, angles 104 to 121°]", "O": "1 Ti at 1.85 Å and 2 Zr at 2.14 and 2.27 Å"}, "shortest_distances_of_other_pairs_Å": {"Zr–Ti": 3.51, "Zr–Zr": 3.61, "Ti–Ti": 3.61}, "lowest_mixture_of_other_formulas": [{"formula": "TiO2", "space_group": "I4_1/amd", "share_of_atoms": 0.5, "formation_energy_eV_per_atom": -3.326, "structure_is_from": "the Materials Project"}, {"formula": "ZrO2", "space_group": "P2_1/c", "share_of_atoms": 0.5, "formation_energy_eV_per_atom": -3.742, "structure_is_from": "the Materials Project"}], "energy_above_that_mixture_meV_per_atom": 13}, "measured": ["Measured on ZrTiO4 (alloy, Pbcn): band gap 3.65 eV (diffuse reflectance at room temperature).", "Measured on ZrTiO4 (orthorhombic, Pbcn): density 5.15 g/cm³ (theoretical density from unit cell).", "Measured on ZrTiO4 (Pbcn): formation enthalpy -2024.1 kJ/mol (298 K).", "Measured on ZrTiO4 (alloy, Pbcn): formation enthalpy -2024 kJ/mol (298.15 K, oxide-melt solution calorimetry).", "Measured on ZrTiO4 (alloy, Pbcn): formation enthalpy -2024 kJ/mol (298 K, oxide-melt solution calorimetry)."], "structure": {"origin_choice": 2, "cell": {"a": 4.961, "c": 10.485}, "sites": [["Zr", "4a", 0, 0.25, 0.125], ["Ti", "4b", 0, 0.25, 0.625], ["O", "16f", 0.1858, 0.0157, 0.2888]], "relaxed_in": "r²SCAN", "before_relaxation": {"source": "a calculated one from the Alexandria database", "space_group": "I4_1/a", "origin_choice": 2, "cell": {"a": 5.013, "c": 10.628}, "sites": [["Zr", "4a", 0, 0.25, 0.125], ["Ti", "4b", 0, 0.25, 0.625], ["O", "16f", 0.1831, 0.0169, 0.2895]]}}, "notes_on_the_results": {"notes": ["In a separate calculation of its elastic constants at 0 K, a strain lowered the structure's energy, so it came out mechanically unstable. These values are for it undistorted.", "Another structure of this formula, one from Alexandria in space group P2/c, lies 8 meV per atom below the crystal. That structure has a formation energy of −3.529 eV per atom and 10.6 Å³ per atom, and is listed with 12 atoms in its primitive cell. On its own mesh of k-points, that structure's gap is 3.5 eV in r²SCAN.", "The TiO₂ in the mixture lies 14 meV per atom below its usual form, which is in space group P4_2/mnm (COD 9001681).", "No moments survive from a start with parallel spins.", "The band gap is indirect, from the zone-boundary point k = (0, 0, 1) to a point near k = (0.45, 0.53, 0). The least direct gap lies at a point near k = (0, 0, 0.89). Here k is in the reciprocal axes of the conventional cell."]}, "run_times": {"relaxation_and_ground_state": ["The learned potential PET-MAD, first guess at the structure, which DFT may not use (12 atoms): 9 s on 4 vCPUs (AMD EPYC).", "r²SCAN single point, 2 runs (12 atoms): 7 s (75 k-points, spin-polarised) and 7 s (288 k-points) on 4 vCPUs (AMD EPYC).", "r²SCAN relaxation (12 atoms, 75 k-points, 5 steps): 5 s on 4 vCPUs (AMD EPYC).", "r²SCAN single point with band energies, 3 runs (12 atoms, 75 k-points): from 4 s (bands at 9 k-points) to 6 s (bands at 80 k-points) on 4 vCPUs (AMD EPYC), summing to 15 s.", "Together these used 2.9 vCPU-minutes."]}}